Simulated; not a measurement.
{"material": "amorphous La₆₆Hf₂₂Ba₁₂ oxide", "family": "amorphous high-κ oxides", "design": {"base": "La", "second": "Hf", "second_percent": 22, "third": "Ba", "third_percent": 12, "fourth": null, "fourth_percent": 0, "nitrogen": 0}, "nominal_atomic_percent": {"Ba": 4.71, "Hf": 8.63, "La": 25.88, "O": 60.78}, "method": "One cell of this glass, which learned potentials quenched from the melt and DFT then relaxed. One cell's values scatter about the glass's. Springs kept the hot anions from pairing. So fast a quench leaves more disorder than a real glass has, and the composition may really crystallise or unmix. VASP then calculated the cells in r²SCAN+rVV10 at one k-point, without spin. A cell counts as relaxed if no force is over 0.15 eV/Å. A learned potential proposes how the ions follow a strain or a field, and directions in which it slides are pinned. That can leave one cell's modulus a fifth too high. The moduli are Voigt's averages, an upper bound. Neighbours are counted within 1.32 times the cation's usual distance to its three nearest anions, and their means are over the cations. The mean bond length averages each kind of bond's median. The formation energy is from the elements' crystals and molecules, whose runs had their own cutoff and k-meshes, with no correction. The electrons' responses are plain r²SCAN's. The spectrum is of independent electrons on a finer mesh, with the empty bands raised by HSE06's shift. Tauc's line is fitted where α is 30,000 to 200,000 per cm, and no gap is given where it ends well below the cells' lowest transitions. The index is at 633 nm, from ε∞ in a finite field, with that spectrum's dispersion.", "check_against_measurements": {"summary": "Against measurements on dense films and bulk glasses of oxides and oxynitrides, this method's mean error, and its root-mean-square error in a change, were: density 1% low and 5% (45 cases); Young's modulus 18% low and 21% (29 cases); index 1% high and 3% (34 cases); dielectric constant κ 3% low and 37% (76 cases); Tauc gap 13% low and 23% (31 cases, and 1 with no value). Over amorphous materials of all sorts, they were 1% high and 2% for 50 bond lengths, and 1% high and 13% for 53 coordination numbers. No formation energy or thermal conductivity was compared.", "properties": {"density": {"bar": "met", "least_change_taken_as_resolved": "12%"}, "Young's modulus": {"bar": "missed, with an error in a change of 21% (23% among films), against a bar of 11% and 64% for predicting no change", "least_change_taken_as_resolved": "26%"}, "refractive index": {"bar": "missed, with an error in a change of 4.1% among films, against a bar of 3.5% and 19% for predicting no change", "least_change_taken_as_resolved": "7%"}, "dielectric constant κ": {"bar": "missed, with an error in a change of 37% (45% among films), against a bar of 15% and 90% for predicting no change", "least_change_taken_as_resolved": "57%"}, "Tauc gap": {"bar": "missed, with an error in a change of 23%, against a bar of 9% and 39% for predicting no change", "least_change_taken_as_resolved": "26%"}, "mean bond length": {"bar": "missed, with an error in a change of 2.7% among films, against a bar of 2% and 22% for predicting no change", "least_change_taken_as_resolved": "4%"}, "mean coordination number": {"bar": "missed, with an error in a change of 13% (15% among films), against a bar of 10% and 69% for predicting no change", "least_change_taken_as_resolved": "17%"}}}, "known_limit": "In the comparison with measurements, five of nine films with much La or Zr had a calculated κ of 1.6 to 1.8 times the measured one, though two of LaLuO₃ had a third too little. So a rise in κ that comes from adding either may not be real.", "atoms_in_the_cell": {"Ba": 5, "Hf": 9, "La": 26, "O": 62}, "density_g_per_cm3": 6.694, "youngs_modulus_gpa": 76.673, "mean_coordination": 6.25, "mean_bond_length_angstrom": 2.421, "formation_energy_ev_per_atom": -3.624, "static_dielectric_constant": 24.713, "refractive_index": 2.038, "tauc_gap_ev": 4.883, "bulk_modulus_gpa": 74.795, "shear_modulus_gpa": 28.843, "electronic_dielectric_constant": 4.029, "hse06_gap_between_levels_at_gamma_ev": 4.432, "failures": [], "structure_from_the_learned_potential": {"cubic_cell_side_angstrom": 11.996, "positions_angstrom": {"Ba": [[0.952, 9.434, 0.713], [6.682, 5.549, 4.723], [5.088, 1.803, 3.877], [10.921, 3.705, 3.153], [11.138, 9.139, 4.69]], "Hf": [[2.338, 0.027, 10.032], [8.874, 11.825, 2.192], [11.729, 0.704, 4.215], [11.378, 6.547, 11.463], [10.044, 3.858, 10.178], [1.863, 5.192, 1.906], [3.189, 6.505, 11.264], [8.787, 6.925, 2.143], [4.812, 4.388, 1.527]], "La": [[2.006, 8.25, 8.504], [6.981, 9.381, 3.877], [4.94, 10.049, 6.76], [2.207, 1.838, 1.132], [4.861, 9.556, 10.086], [5.516, 11.738, 0.942], [7.392, 6.139, 10.54], [8.371, 0.476, 5.602], [1.932, 4.147, 5.789], [7.701, 0.217, 9.743], [10.894, 0.802, 11.855], [2.709, 7.439, 4.853], [3.153, 10.548, 3.666], [1.623, 3.584, 9.495], [11.205, 1.872, 7.436], [5.543, 8.013, 1.176], [10.923, 9.996, 8.722], [1.644, 11.531, 6.738], [5.029, 3.078, 10.653], [11.295, 6.136, 7.86], [7.97, 8.45, 7.592], [8.792, 9.453, 11.785], [4.617, 5.851, 7.827], [7.791, 3.06, 1.124], [7.479, 3.287, 7.873], [4.337, 1.507, 7.474]], "O": [[1.299, 6.599, 6.733], [9.124, 7.846, 3.859], [2.357, 9.329, 6.373], [11.357, 2.381, 9.998], [3.794, 6.254, 1.554], [8.89, 4.999, 2.453], [4.302, 8.191, 8.123], [0.329, 4.0, 7.415], [0.651, 3.862, 1.185], [6.365, 2.227, 6.151], [6.137, 3.927, 2.894], [9.515, 4.487, 8.395], [8.061, 9.964, 1.967], [7.789, 0.422, 0.358], [3.706, 11.387, 8.481], [3.151, 3.683, 2.532], [8.554, 8.066, 9.752], [6.775, 7.16, 2.874], [1.067, 0.043, 11.65], [5.202, 2.347, 0.887], [1.859, 8.722, 3.058], [6.398, 9.871, 11.692], [11.642, 7.87, 10.021], [9.653, 5.346, 11.496], [6.012, 1.693, 9.036], [11.233, 11.497, 6.931], [6.054, 4.581, 9.198], [4.736, 8.826, 4.835], [3.995, 5.534, 5.565], [6.888, 6.482, 7.189], [5.106, 7.075, 10.931], [10.234, 1.924, 5.202], [7.428, 10.255, 5.957], [9.604, 1.781, 1.792], [2.728, 8.447, 10.901], [9.778, 11.255, 10.233], [3.499, 0.38, 2.316], [10.351, 8.246, 7.165], [10.397, 10.949, 1.022], [6.668, 10.331, 8.668], [11.781, 5.124, 10.009], [9.974, 11.511, 3.937], [6.276, 4.702, 0.142], [3.331, 3.606, 7.719], [10.45, 7.63, 0.946], [1.24, 6.529, 0.354], [5.088, 9.966, 2.341], [2.677, 5.963, 9.439], [1.159, 10.469, 9.07], [0.303, 1.342, 2.481], [3.318, 4.436, 11.79], [8.375, 2.86, 10.681], [2.942, 1.915, 10.615], [0.884, 11.135, 4.469], [7.253, 0.324, 3.405], [8.779, 1.329, 7.883], [3.965, 11.97, 5.639], [7.717, 7.411, 0.458], [1.184, 5.469, 3.733], [0.953, 1.809, 5.506], [3.867, 11.339, 11.251], [1.583, 1.251, 8.446]]}}, "structure_relaxed_by_dft": {"cubic_cell_side_angstrom": 11.96, "positions_angstrom": {"Ba": [[0.929, 9.419, 0.711], [6.689, 5.497, 4.727], [5.022, 1.834, 3.89], [10.911, 3.7, 3.161], [11.156, 9.088, 4.638]], "Hf": [[2.329, 0.029, 9.998], [8.838, 11.807, 2.19], [11.676, 0.699, 4.183], [11.35, 6.544, 11.427], [10.019, 3.868, 10.158], [1.857, 5.177, 1.893], [3.174, 6.495, 11.242], [8.763, 6.867, 2.127], [4.802, 4.389, 1.544]], "La": [[1.994, 8.229, 8.483], [6.98, 9.31, 3.866], [4.928, 10.015, 6.734], [2.232, 1.826, 1.117], [4.855, 9.545, 10.062], [5.53, 11.705, 0.977], [7.361, 6.108, 10.491], [8.312, 0.485, 5.588], [1.924, 4.114, 5.745], [7.673, 0.203, 9.75], [10.894, 0.812, 11.868], [2.715, 7.4, 4.849], [3.138, 10.511, 3.65], [1.61, 3.579, 9.456], [11.148, 1.866, 7.408], [5.544, 7.984, 1.156], [10.88, 9.976, 8.687], [1.631, 11.5, 6.705], [5.01, 3.059, 10.643], [11.252, 6.116, 7.809], [7.958, 8.407, 7.545], [8.801, 9.411, 11.758], [4.578, 5.827, 7.79], [7.773, 3.054, 1.13], [7.456, 3.276, 7.885], [4.334, 1.497, 7.456]], "O": [[1.319, 6.569, 6.717], [9.097, 7.8, 3.845], [2.338, 9.303, 6.33], [11.313, 2.376, 10.006], [3.783, 6.252, 1.548], [8.861, 4.947, 2.467], [4.286, 8.17, 8.09], [0.304, 3.987, 7.36], [0.636, 3.856, 1.168], [6.354, 2.2, 6.145], [6.136, 3.912, 2.896], [9.489, 4.468, 8.359], [7.981, 9.974, 1.946], [7.783, 0.478, 0.362], [3.682, 11.341, 8.459], [3.135, 3.679, 2.555], [8.543, 8.034, 9.698], [6.768, 7.086, 2.85], [1.08, 0.02, 11.627], [5.174, 2.345, 0.913], [1.846, 8.671, 3.064], [6.422, 9.885, 11.623], [11.622, 7.887, 10.003], [9.63, 5.33, 11.499], [5.984, 1.666, 9.03], [11.185, 11.462, 6.881], [5.989, 4.561, 9.17], [4.764, 8.752, 4.834], [3.999, 5.47, 5.518], [6.879, 6.444, 7.201], [5.095, 7.066, 10.879], [10.19, 1.938, 5.175], [7.406, 10.232, 5.918], [9.601, 1.785, 1.812], [2.731, 8.434, 10.887], [9.766, 11.224, 10.227], [3.498, 0.375, 2.32], [10.337, 8.221, 7.121], [10.364, 10.905, 1.051], [6.654, 10.312, 8.619], [11.729, 5.128, 9.969], [9.926, 11.473, 3.927], [6.249, 4.716, 0.16], [3.324, 3.586, 7.703], [10.421, 7.621, 0.951], [1.236, 6.517, 0.348], [5.053, 9.909, 2.328], [2.664, 5.941, 9.421], [1.148, 10.439, 9.04], [0.307, 1.315, 2.436], [3.294, 4.42, 11.784], [8.294, 2.926, 10.599], [2.913, 1.921, 10.576], [0.877, 11.098, 4.425], [7.206, 0.374, 3.367], [8.749, 1.305, 7.862], [3.953, 11.924, 5.618], [7.707, 7.384, 0.446], [1.167, 5.449, 3.722], [0.949, 1.797, 5.464], [3.883, 11.352, 11.217], [1.553, 1.245, 8.417]]}}, "run_times": ["melt and quench on the learned potential PET-MAD-S 1.6 (with VASP's single points, to correct its pressure), 6 runs (99 to 102 atoms): 7,692 to 18,655 s each on 4 vCPUs (AMD EPYC).", "r²SCAN+rVV10 relaxation in VASP, 6 runs (99 to 102 atoms): 883 to 12,701 s each on 16 vCPUs (AMD EPYC, Intel Xeon).", "r²SCAN response to a field in VASP, 4 runs (99 to 102 atoms): 2,644 to 4,898 s each on 16 vCPUs (AMD EPYC, Intel Xeon).", "r²SCAN+rVV10 force constants in VASP, 4 runs (99 to 102 atoms): 1,084 to 2,257 s each on 16 vCPUs (AMD EPYC).", "r²SCAN+rVV10 elastic constants in VASP, 6 runs (99 to 102 atoms): 2,524 to 5,845 s each on 16 vCPUs (AMD EPYC, Intel Xeon).", "HSE06 levels in VASP, 4 runs (99 to 102 atoms): 401 to 592 s each on 16 vCPUs (AMD EPYC, Intel Xeon).", "r²SCAN optical spectrum in VASP, 4 runs (99 to 102 atoms): 1,202 to 2,177 s each on 16 vCPUs (AMD EPYC, Intel Xeon)."]}